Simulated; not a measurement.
{"formula": "TiNb2Au", "space_group": "P4mm", "property": "Bader charges", "method": {"name": "r²SCAN, with Bader's analysis of the density", "program": "our DFT code", "known_error": "In our tests on over 100 crystals, our DFT code's and VASP's mean charges of an element differed by 0.01 e in the median, and by about 0.3 e at most, in perchlorates, where our DFT code's match a calculation with all the electrons."}, "notes": ["Sites are numbered by element in the order of the structure's list, and are given only where an element's atoms differ by 0.05 e or more.", "A Bader charge is not an oxidation state: in a salt it's usually smaller, and in an alloy it also counts how the atoms share the space.", "Our own script averages the atoms' charges, and gives any maximum of the density on a bond between two like atoms of a non-metal or metalloid to those atoms.", "Electrons between the atoms, as in an electride, count as an atom's unless the density has a maximum there.", "The values leave out spin–orbit coupling."], "caution": "The crystal's structure or ground state is in some doubt; see the notes after the results.", "structure": {"cell": {"a": 3.343, "c": 6.248}, "sites": [["Ti", "1a", 0, 0, 0], ["Nb", "1a", 0, 0, 0.4779], ["Nb", "1b", 0.5, 0.5, 0.2427], ["Au", "1b", 0.5, 0.5, 0.751]], "relaxed_in": "r²SCAN", "starting_structure": "a calculated one from the Alexandria database"}, "values": {"mean_charges_e": {"Ti": 1.11, "Nb": 0.16, "Au": -1.44}, "charges_of_unlike_sites_e": {"Nb1": 0.46, "Nb2": -0.13}, "mean_basin_volumes_Å3": {"Ti": 11.4, "Nb": 17.5, "Au": 23.4}}, "ground_state": {"method": "r²SCAN", "program": "our DFT code", "energy_above_hull_meV_per_atom": 67, "magnetic_order": "none"}, "notes_on_the_results": {"notes": ["The remaining notes are on the crystal's structure and ground state.", "Another structure of this formula, one from our own calculations in space group Ama2, lies 67 meV per atom below the crystal."]}, "run_times": {"this_property": ["Our DFT code, r²SCAN single point with Bader charges (4 atoms, 3,072 k-points): 31 s on 4 vCPUs (AMD EPYC)."]}}